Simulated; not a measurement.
{"formula": "Sr2(CN2)Cl2", "space_group": "C2/m", "property": "point defect", "of": {"defect": "Li on Sr's site"}, "method": {"name": "HSE06 supercell at one k-point, with the atoms held where r²SCAN left them after a search in PBEsol, and corrected for its size", "program": "VASP 6.6.1, with our DFT code for the band gap and the permittivities, and pydefect 0.10.1 for the correction", "known_error": "Only two deep acceptors' levels were checked, which were 0.06 and 0.13 eV deeper than measured; it binds localised holes less deeply than our study in r²SCAN, by up to 2 eV in the widest gaps."}, "notes": ["Charges from +1 to −1 were calculated, in a supercell of 56 atoms whose images lie 11.2 Å apart. There, at one mean-value k-point, away from Γ, VASP relaxed ten defect structures with PBEsol, and then, with r²SCAN, the best at each charge that the defect held. A relaxation stops, often at its first step in the second functional, once it is predicted to gain under 4 meV more in the first or 8 meV in the second, and that gain is counted. One that runs out of steps may have up to 50 meV left. The size correction (after Kumagai and Oba) uses a static permittivity of 6.3 to 7.9 by axis.", "Only the nearest neighbours are listed, so longer bonds may be left out.", "The remaining notes are on the crystal's structure and ground state.", "The gap in r²SCAN is typically 20 to 30% too narrow, by our tests."], "caution": "Some of these results are doubtful; see the notes after them.", "values": {"host_band_gap_eV": 5.46, "stable_charges": [0, -1], "further_charges_may_be_stable": true, "transition_levels": [{"charges": "0/-1", "above_valence_band_eV": 0.69, "below_conduction_band_eV": 4.77}]}, "structure": {"cell": {"a": 9.655, "b": 4.267, "c": 7.275, "beta": 97.98}, "sites": [["Sr", "4i", 0.3179, 0, 0.2284], ["C", "2a", 0, 0, 0], ["N", "4i", 0.1151, 0, 0.946], ["Cl", "4i", 0.37, 0, 0.6488]], "relaxed_in": "r²SCAN", "starting_structure": "a measured one from the Crystallography Open Database"}, "ground_state": {"method": "r²SCAN", "program": "our DFT code", "energy_above_hull_meV_per_atom": 0, "magnetic_order": "none"}, "notes_on_the_results": {"notes": ["VASP then ran HSE06 on two of the defect's structures and on the perfect cell, with the atoms held. Those are the states that were stable in r²SCAN or might become so, and the hybrid hasn't tested any other charge. The valence-band top is the perfect cell's highest level, moved by r²SCAN's step from its k-point to the true top, and the gap of 5.5 eV is HSE06's by our DFT code.", "As the Fermi level rises through the gap, the defect's charge goes from 0 to −1. (0/−1) lies 0.69 eV above the valence-band top and 4.77 eV below the conduction-band bottom. No positive state was found to be stable in the gap (but no starting structure put a second hole into the first one's distortion).", "Counting from the valence-band top, the study from r²SCAN's energies, in the same gap, has (0/−1) at 1.45 eV. That study's energy at a charge of 0 isn't plain r²SCAN's, whose self-interaction tends to spread a carrier. The trapped hole's energy is taken from its orbital, as calculated in the same structure without that carrier.", "At a charge of −1, it has 3 N at 2.09 to 2.17 Å, where Sr had 3 N at 2.62 Å and 4 Cl at 3.02 Å (of which 4 Cl are now 3.39 to 4.00 Å away), and lies 0.9 Å off the site. At a charge of 0, with one unpaired electron and 82% of the atoms' spin on two N, it has 2 N at 2.04 to 2.08 Å and 1 Cl at 2.46 Å, where Sr had 3 N at 2.62 Å and 4 Cl at 3.02 Å (of which 1 N is now 3.38 Å away and 3 Cl are now 3.46 to 3.72 Å away), and lies 0.9 Å off the site.", "With self-interaction taken out, the study in r²SCAN traps a hole 1.45 eV from the valence-band top, at a charge of 0. Methods can differ by half an eV or more on such a carrier, even on one structure.", "HSE06 often makes so wide a gap too narrow, by a few tenths of an eV or, in the widest, by over 2 eV, so levels may lie further from one edge or both than is given, and one just inside the true gap may be missed."]}, "run_times": {"this_property": ["Our DFT code, r²SCAN single point (7 atoms, 72 k-points): 5 s on 4 vCPUs (AMD EPYC).", "Our DFT code, HSE06 single point with band energies (7 atoms, 36 k-points, bands at 3 k-points): 30 s on 16 vCPUs (Intel Xeon).", "Our DFT code, r²SCAN single point with band energies (7 atoms, 162 k-points, bands at 4 k-points): 5 s on 4 vCPUs (AMD EPYC).", "Our DFT code, r²SCAN DFPT Γ-point phonons, permittivity and Born charges with their ground state (7 atoms, 72 k-points, further k-points of its own for the field's response): 8 s on 16 vCPUs (AMD EPYC).", "pydefect, finite-size charge corrections, 18 runs: 2 to 4 s each on 4 vCPUs, summing to 43 s.", "Its runs, timed or not, include those on the perfect crystal, and the semilocal search for the defect's structures."]}}